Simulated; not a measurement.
{"formula": "ZnO", "space_group": "P6_3mc", "property": "a dopant's or impurity's charge states, levels and formation energy", "of": {"defect": "Cr on Zn's site"}, "series": ["Guests on Zn's site in ZnO (P6_3mc)", "Cr on Zn's site in different crystals"], "results": {"r²SCAN": {"method": {"name": "r²SCAN supercell at one k-point, searched from several starting structures in PBEsol, corrected for its size, and set against HSE06's band edges, with the energies of the states that are stable or nearly so from a larger supercell of 140 atoms", "program": "VASP 6.6.1 for the supercells and the alignment of the band edges, and our DFT code for the host's permittivities, gap in HSE06 and competing phases, with our own scripts for the search, the relaxations and the size correction", "known_error": "As it's run here, against 45 measured levels of 3d metals on a site (19 in Si or Ge), this method was 0.21 eV off on average, or 17% of the gap (101% at worst), and mostly too high, where guessing mid-gap is 24% off. Any that it didn't find in the gap (8) count as at its edge. That missed our pass mark, since it often mistook the change from one guest to another. As it's run here, 30 levels of 3d metals were 0.19 eV from measured ones on average, or 22% of their mean depth, and mostly too high. Any that it didn't find in the gap (1) count as at its edge. The tests of the method as it's run here weren't blind: the calculation, and our rules for which values count, were refined after results on those cases had been seen, though nothing was fitted to them. With earlier builds and no larger supercell, a blind test passed our mark on 28 levels of Ti to Cu, nearly all in tetrahedral semiconductors, whose depths were 0.18 eV from measured ones on average (21% of the mean depth), though both in gaps of over 3.5 eV were 0.8 eV too high. Formation energies were checked only for 8 interstitial 3d metals in Si, and were 0.43 eV (16%) from measured ones on average, and mostly too low.", "formation_energies": "They are VASP's, all lowered by 0.08 eV, which is our DFT code's difference from it on single points at a charge of +2, each with its own elements. That is because VASP's PAW files here are lighter."}, "values": {"host_band_gap_in_HSE06_eV": 2.54, "stable_charges": [2, 1, 0], "further_charges_may_be_stable": true, "transition_levels": [{"charges": "+2/+1", "above_valence_band_eV": 1.78, "below_conduction_band_eV": 0.76}, {"charges": "+1/0", "above_valence_band_eV": null, "below_conduction_band_eV": null}], "formation_energy_with_fermi_level_at_valence_band_top_eV": {"+3": -2.37, "+2": -2.55, "+1": -0.77, "0": null}, "formation_energy_with_fermi_level_in_mid_gap_eV": -0.01, "growth_for_these_energies": {"favours_the_defect": "most", "chemical_potentials_from_elements_at_0_K_eV": {"Cr": -1.46, "Zn": 0.0}, "in_equilibrium_with": ["elemental Zn", "solid ZnCr₂O₄ from the Materials Project"]}, "unpaired_electrons": {"+2": 2, "+1": 3}, "capture_of_a_carrier": {"charge_before": 1, "captures": "hole", "zero_phonon_line_eV": 1.78, "relaxation_energy_eV": 0.96, "mean_phonon_energy_meV": 64, "huang_rhys_factor": 15.0, "classical_barrier_to_nonradiative_capture_eV": 0.17, "emission_peak_if_radiative_eV": 0.82, "emission_width_at_300_K_eV": 0.64}}, "bader_charges": {"method": "Bader's partition of r²SCAN's density in our DFT code, on VASP's structures and spins, in units of e. They are usually much smaller than formal charges.", "by_the_cell's_charge": {"+2": {"guest": 1.99, "atom_that_it_replaces": 1.29, "nearest_neighbours": [{"element": "O", "count": 4, "mean_charge": -1.19, "in_the_perfect_crystal": -1.29}]}, "+1": {"guest": 1.79, "atom_that_it_replaces": 1.29, "nearest_neighbours": [{"element": "O", "count": 4, "mean_charge": -1.27, "in_the_perfect_crystal": -1.29}]}}}, "second_code": {"method": "Our DFT code repeated the stable states in r²SCAN as single points on VASP's structures and spins, with its own PAW files and its own energies of the elements. It then searched each for a lower electronic state, with the spin free and the atoms held. The structures, the band edges, any change in a larger supercell and any hydrogen-like estimate are taken from the first calculation, so those aren't checked.", "levels_above_valence_band": {"(+2/+1)": {"VASP_eV": 1.78, "dft_eV": 1.83, "difference_as_percent_of_the_gap": 2.0}}, "formation_energy_from_the_elements_in_mid_gap": {"VASP_eV": -1.39, "dft_eV": -1.47, "difference_as_percent": -5.5}, "search_by_charge": {"+2": "It found no state more than 0.05 eV lower.", "+1": "It found no state more than 0.05 eV lower."}}}, "HSE06": {"method": {"name": "HSE06 supercell at one k-point, with the atoms relaxed from where r²SCAN left them after a search in PBEsol, and also from where the other hybrid did, and corrected for its size, with r²SCAN's changes of energy in a larger supercell of 140 atoms", "program": "Our DFT code, after the semilocal runs in VASP 6.6.1, with our own scripts for the search, the relaxations and the size correction", "known_error": "As it's run here, against 45 measured levels of 3d metals on a site (19 in Si or Ge), this method was 0.18 eV off on average, or 16% of the gap (101% at worst), where guessing mid-gap is 24% off. Any that it didn't find in the gap (7) count as at its edge. That missed our pass mark, since it often mistook the change from one guest to another. As it's run here, 30 levels of 3d metals were 0.18 eV from measured ones on average, or 21% of their mean depth. Any that it didn't find in the gap (5) count as at its edge. The tests of the method as it's run here weren't blind: the calculation, and our rules for which values count, were refined after results on those cases had been seen, though nothing was fitted to them."}, "values": {"host_band_gap_eV": 2.54, "stable_charges": [2, 1, 0], "further_charges_may_be_stable": true, "transition_levels": [{"charges": "+2/+1", "above_valence_band_eV": 1.5, "below_conduction_band_eV": 1.05}, {"charges": "+1/0", "above_valence_band_eV": null, "below_conduction_band_eV": null}], "capture_of_a_carrier": {"charge_before": 1, "captures": "hole", "zero_phonon_line_eV": 1.5, "relaxation_energy_eV": 1.18, "mean_phonon_energy_meV": 68, "huang_rhys_factor": 17.3, "classical_barrier_to_nonradiative_capture_eV": 0.02, "emission_peak_if_radiative_eV": null, "emission_width_at_300_K_eV": null}}}, "DD-RSH-CAM": {"method": {"name": "DD-RSH-CAM supercell at one k-point, with the atoms relaxed from where r²SCAN left them after a search in PBEsol, and corrected for its size, with r²SCAN's changes of energy in a larger supercell of 140 atoms", "program": "Our DFT code, after the semilocal runs in VASP 6.6.1, with our own scripts for the search, the relaxations and the size correction", "known_error": "As it's run here, against 42 measured levels of 3d metals on a site (19 in Si or Ge), this method was 0.23 eV off on average, or 19% of the gap (89% at worst), where guessing mid-gap is 24% off. Any that it didn't find in the gap (7) count as at its edge. That missed our pass mark, since it often mistook the change from one guest to another. It gave no value for 3 more. As it's run here, 27 levels of 3d metals were 0.44 eV from measured ones on average, or 51% of their mean depth. We count that as a miss. Any that it didn't find in the gap (7) count as at its edge. It gave no value for 3 more, which may be the harder ones. The tests of the method as it's run here weren't blind: the calculation, and our rules for which values count, were refined after results on those cases had been seen, though nothing was fitted to them."}, "values": {"host_band_gap_eV": 3.94, "stable_charges": [2, 1, 0], "further_charges_may_be_stable": true, "transition_levels": [{"charges": "+2/+1", "above_valence_band_eV": 1.86, "below_conduction_band_eV": 2.08}, {"charges": "+1/0", "above_valence_band_eV": null, "below_conduction_band_eV": null}], "capture_of_a_carrier": {"charge_before": 2, "captures": "electron", "zero_phonon_line_eV": 2.08, "relaxation_energy_eV": 1.49, "mean_phonon_energy_meV": 86, "huang_rhys_factor": 17.4, "classical_barrier_to_nonradiative_capture_eV": 0.06, "emission_peak_if_radiative_eV": null, "emission_width_at_300_K_eV": null}}}}, "agreement": "The functionals r²SCAN, HSE06 and DD-RSH-CAM agree that this defect can turn positive (a donor level), and that it is stable at a charge of +2, +1 and 0. A level counts here however deep it is, and needn't dope the crystal. Further charges may be stable in each. The one level that can be compared is (+2/+1): r²SCAN, HSE06 and DD-RSH-CAM put it 70%, 59% and 47% of the way up their gaps, and differ by 23% of the gap. Levels that aren't settled in r²SCAN, HSE06 and DD-RSH-CAM are left out of this comparison, and may differ more. These results aren't independent: the hybrids start from r²SCAN's structures and spins, or from each other's, and try no other charge, and r²SCAN takes HSE06's band edges. At a charge of +3 their spins differ, with a net moment of 1 μB in r²SCAN, 1 μB in HSE06 and 3 μB in DD-RSH-CAM.", "formation_energy_from_the_elements_in_mid_gap": {"about": "The guest comes from its element at 0 K, and any atom that it replaces returns to its own, so no compound limits their chemical potentials. The Fermi level is in the middle of HSE06's gap, and each method has its own lowest charge there. The elements have r²SCAN's structures and magnetic orders in each method, but for weak moments and moves worth under 0.05 eV, and any change that r²SCAN found in a larger supercell is added in each. Unless it's noted otherwise, the r²SCAN and rev-vdW-DF2 values are VASP's, shifted by our DFT code's difference from it on single points in r²SCAN. The HSE06 value comes from the same code and supercells as its levels, with no dispersion forces. The rev-vdW-DF2 value comes from single points in VASP on r²SCAN's structures and spins, at each charge within 0.5 eV of the lowest in r²SCAN. HSE06's and rev-vdW-DF2's formation energies haven't been checked against measurements. HSE06's value rests on elemental Cr, and a hybrid is poorly suited to a magnetic metal.", "r²SCAN": {"program": "VASP, shifted towards our DFT code", "charge": 2, "energy_eV": -1.47}, "HSE06": {"program": "our DFT code", "charge": 2, "energy_eV": -1.33, "by_charge_with_fermi_level_at_valence_band_top_eV": {"+2": -3.87, "+1": -2.37}}, "rev-vdW-DF2": {"program": "VASP, shifted towards our DFT code", "charge": 2, "energy_eV": -1.33}, "agreement": {"on_the_sign": "they agree", "spread_eV": 0.14, "spread_as_percent_of_the_mean_size": 10}}, "explaining_quantities": {"about": "These are for the first supercell, and the charges that came out stable, except those whose energy is only an estimate. Each functional relaxes from the last one's structure, and stops once it's predicted to gain under 8 meV more (16 in r²SCAN, after its first step), so distances may be a few hundredths of an Å off its own minimum, or still the last one's. One k-point can split bonds that should be equal, by as much as 6% for a soft centre in a narrow gap, and so a splitting of that size doesn't show a real distortion. A guest's move off its site may be false too. Orbitals are Kohn–Sham ones at the supercell's one k-point, which misses the band edges, and count from that functional's own valence-band top with no correction for the cell's charge, so they aren't transition levels. The nearest atoms needn't all be bonded.", "host_band_edges_on_r²SCAN's_structure_with_the_mean_potentials_aligned": {"r²SCAN": {"valence_band_top_eV": 0.0, "conduction_band_bottom_eV": 1.23}, "HSE06": {"valence_band_top_eV": -0.91, "conduction_band_bottom_eV": 1.63}}, "host_static_permittivity_in_r²SCAN_principal_values": [8.8, 8.8, 9.7], "r²SCAN": {"moments_and_shares": "within VASP's atomic spheres", "nearest_atoms_of_the_replaced_atom_Å": {"O": [1.97, 1.97, 1.97, 1.98]}, "by_charge": {"+2": {"nearest_atoms_Å": {"O": [1.79, 1.8, 1.8, 1.8]}, "guest_off_its_site_Å": 0.02, "largest_move_of_a_host_atom_Å": 0.2, "the_cell's_moment_μB": 2, "moment_on_the_guest_μB": 1.78, "highest_filled_orbital": {"eV": -0.18, "percent_on_the_guest": 3}, "lowest_empty_orbital": {"eV": 1.74, "percent_on_the_guest": 52}}, "+1": {"nearest_atoms_Å": {"O": [1.89, 1.89, 1.91, 1.93]}, "guest_off_its_site_Å": 0.08, "largest_move_of_a_host_atom_Å": 0.14, "the_cell's_moment_μB": 3, "moment_on_the_guest_μB": 2.56, "highest_filled_orbital": {"eV": 1.06, "percent_on_the_guest": 67}, "lowest_empty_orbital": {"eV": 2.06, "percent_on_the_guest": 10}}}}, "HSE06": {"moments_and_shares": "Hirshfeld's and Voronoi's, in our DFT code", "nearest_atoms_of_the_replaced_atom_Å": {"O": [1.97, 1.97, 1.97, 1.98]}, "by_charge": {"+2": {"nearest_atoms_Å": {"O": [1.77, 1.78, 1.77, 1.78]}, "guest_off_its_site_Å": 0.01, "largest_move_of_a_host_atom_Å": 0.21, "the_cell's_moment_μB": 2, "moment_on_the_guest_μB": 1.81, "highest_filled_orbital": {"eV": -0.21, "percent_on_the_guest": 0}, "lowest_empty_orbital": {"eV": 3.18, "percent_on_the_guest": 16}}, "+1": {"nearest_atoms_Å": {"O": [1.87, 1.88, 1.89, 1.93]}, "guest_off_its_site_Å": 0.07, "largest_move_of_a_host_atom_Å": 0.16, "the_cell's_moment_μB": 3, "moment_on_the_guest_μB": 2.7, "highest_filled_orbital": {"eV": 0.8, "percent_on_the_guest": 54}, "lowest_empty_orbital": {"eV": 3.36, "percent_on_the_guest": 2}}}}, "DD-RSH-CAM": {"moments_and_shares": "Hirshfeld's and Voronoi's, in our DFT code", "nearest_atoms_of_the_replaced_atom_Å": {"O": [1.97, 1.97, 1.97, 1.98]}, "by_charge": {"+3": {"is_settled": false, "nearest_atoms_Å": {"O": [1.77, 1.77, 1.77, 1.77]}, "guest_off_its_site_Å": 0.01, "largest_move_of_a_host_atom_Å": 0.33, "the_cell's_moment_μB": 3, "moment_on_the_guest_μB": 1.88, "highest_filled_orbital": {"eV": -0.15, "percent_on_the_guest": 0}, "lowest_empty_orbital": {"eV": 3.03, "percent_on_the_guest": 0}}, "+2": {"nearest_atoms_Å": {"O": [1.77, 1.77, 1.77, 1.77]}, "guest_off_its_site_Å": 0.0, "largest_move_of_a_host_atom_Å": 0.21, "the_cell's_moment_μB": 2, "moment_on_the_guest_μB": 1.88, "highest_filled_orbital": {"eV": -0.22, "percent_on_the_guest": 0}, "lowest_empty_orbital": {"eV": 4.61, "percent_on_the_guest": 8}}, "+1": {"nearest_atoms_Å": {"O": [1.87, 1.88, 1.9, 1.93]}, "guest_off_its_site_Å": 0.07, "largest_move_of_a_host_atom_Å": 0.16, "the_cell's_moment_μB": 3, "moment_on_the_guest_μB": 2.75, "highest_filled_orbital": {"eV": 0.07, "percent_on_the_guest": 33}, "lowest_empty_orbital": {"eV": 4.76, "percent_on_the_guest": 2}}}}}, "structure": {"host": {"relaxed_in": "r²SCAN", "relaxed_by": "our DFT code", "cell": {"a": 3.235, "c": 5.212}, "sites": [["Zn", "2b", "1/3", "2/3", 0], ["O", "2b", "1/3", "2/3", 0.3796]], "starting_structure": "a measured one from the Crystallography Open Database"}, "defect_in_r²SCAN": {"supercell_vectors_Å": [[9.706, 0.0, 0.0], [4.853, 8.406, 0.0], [0.0, 0.0, 10.423]], "the_16_nearest_atoms_from_the_guest_by_charge_Å": {"+2": [["O", 0.0, 0.0, 1.79], ["O", 1.48, -0.84, -0.56], ["O", 0.01, 1.71, -0.56], ["O", -1.48, -0.85, -0.56], ["O", 0.0, 0.0, -3.19], ["Zn", 0.0, 1.87, -2.65], ["Zn", 1.63, -0.94, -2.66], ["Zn", 0.0, 1.92, 2.63], ["Zn", -1.63, -0.94, -2.66], ["Zn", 1.67, -0.97, 2.63], ["Zn", -1.67, -0.97, 2.63], ["Zn", -1.61, -2.86, 0.02], ["Zn", -3.28, 0.03, 0.02], ["Zn", -1.66, 2.84, 0.02], ["Zn", 1.63, -2.86, 0.02], ["Zn", 3.29, 0.04, 0.03]], "+1": [["O", -0.08, 0.02, 1.89], ["O", -1.58, -0.89, -0.54], ["O", -0.12, 1.83, -0.52], ["O", 1.54, -1.01, -0.58], ["O", -0.05, -0.01, -3.15], ["Zn", -0.08, 1.87, -2.57], ["Zn", 1.57, -0.98, -2.61], ["Zn", 3.21, -0.02, 0.04], ["Zn", 1.56, -0.96, 2.65], ["Zn", 1.56, 2.82, 0.07], ["Zn", -1.68, -0.95, -2.58], ["Zn", -0.09, 1.89, 2.66], ["Zn", -1.67, -2.83, 0.05], ["Zn", 1.56, -2.9, 0.05], ["Zn", -1.71, -0.95, 2.65], ["Zn", -3.31, 0.0, 0.05]]}}}, "notes": {"on all the methods": ["Charges from +4 to 0 were calculated, in a supercell of 72 atoms whose images lie 9.7 Å apart. There, at one mean-value k-point, away from Γ, VASP relaxed 52 defect structures with PBEsol, and then, with r²SCAN, the best at each charge that the defect held. A relaxation stops, often at its first step in the second functional, once it is predicted to gain under 4 meV more in the first or 8 meV in the second (16 after its first step), and that gain is counted. One that runs out of steps may have up to 50 meV left. The size correction (after Kumagai and Oba) uses a static permittivity of 8.8 to 9.7 by axis. Of the structures in PBEsol, 20 began from random distortions, at charges of +3, +2 and +1. Where PBEsol left other forms near the best there, the lowest few were relaxed in r²SCAN too. That stage found no clearly lower state that is counted.", "Only the nearest neighbours are listed, so longer bonds may be left out.", "Every value leaves out spin–orbit coupling, which in r²SCAN narrows the host's gap by 0.02 eV (2%).", "The host was relaxed with its symmetry kept. On a coarser k-mesh that both codes took, VASP's gap with the supercell's PAW files differs from our DFT code's in HSE06 by −0.058 eV (−2.3%), and in DD-RSH-CAM by −0.083 eV (−2.1%). The conduction-band bottom is set by our DFT code's gap, so depths below it from VASP's cells would change by as much against VASP's own.", "DD-RSH-CAM's share of exact exchange comes from the electronic permittivity in r²SCAN, and wasn't made self-consistent. Fitted to the screening in the random-phase approximation on r²SCAN's bands, its inverse range is 1.40 Å⁻¹.", "The search can still miss a lower structure. In 91 settled defects of a random sample, twelve further random starting structures at each charge that they held lowered the least energy at some Fermi level by over 0.1 eV in 11, in r²SCAN's first supercell. The median of those falls was 0.4 eV (17% of the gap), and the largest 1.9 eV. Counting unstable charges too, 27 of 424 states fell by over 0.1 eV. This record's values include no such further random structures.", "To scale any error here, 0.1 eV is 3.9% of this crystal's gap in HSE06. The tests and other runs of ours that the methods' notes cite mostly used earlier builds of the programs."], "on r²SCAN": ["Aligned by the mean electrostatic potential, HSE06's valence-band top lies 0.92 eV below r²SCAN's, and its conduction-band bottom 0.40 eV above r²SCAN's, whose gap is 1.23 eV with the supercell's settings. Unless it is said below, a deep level stays put while those edges move, so its depth changes by that edge's shift.", "With r²SCAN, VASP also relaxed the states that are stable or nearly so in a larger supercell, of 140 atoms whose images lie 12.4 Å apart, and corrected them likewise. That changed their energies by −0.07 eV at +2 and 0.00 eV at +1. One more state was run in that cell, but at a charge of +3, a carrier that was held in the first cell didn't stay localised there by our test, which can be too strict, so its energy is less sure. The results include those changes, while the structures and the relaxation that follows a capture are the first cell's. Any other charge takes the change of the nearest one that was repeated. Counting from the valence-band top, the first cell alone gave (+2/+1) at 1.71 eV; (+1/0) not settled.", "The level (+1/0) isn't given: a further electron may well be held like the one before it, but this method can't show how deeply. It isn't known whether the defect can turn negative.", "At a charge of +2, with two unpaired electrons and 96% of the atoms' spin on one Cr, it has 4 O at 1.79 Å, where Zn had 4 O at 1.97 Å. At a charge of +1, with three unpaired electrons and 96% of the atoms' spin on one Cr, it has 4 O at 1.89 to 1.93 Å, where Zn had 4 O at 1.97 Å.", "At a charge of +1 the defect can capture a hole from the valence-band top, which frees 1.78 eV. The atoms then move, by 1.8 amu^½ Å in mass-weighted distance, and give 0.96 eV to phonons, so the emission peaks at 0.82 eV. Of that relaxation, 0.25 eV is the correction for the cell's size, mostly for the ions' polarisation beyond it. The motion and its forces are only those within the cell. By the forces that set off that motion, the phonons' mean energy is 64 meV, and so the Huang–Rhys factor is 15. That makes the band 0.58 eV wide at half its height in the cold, and 0.64 eV at 300 K. The two states' parabolas cross 0.17 eV up, which is the classical barrier to capture without light. Any error in HSE06's gap passes into these energies. Stiff modes rule the phonons' mean energy, so the Huang–Rhys factor is a lower bound. This isn't the light of a transition within Cr's own d or f shells, which wasn't calculated. In our tests of an earlier version of this method in GaN, emission peaks were 0.15 to 0.9 eV too low, or 4 to 26% of its gap.", "At a charge of +2 and 0 at least one starting structure didn't settle, or moved atoms too far out for this cell, and is left out. Where Cr has a partly filled d or f shell, its levels are less sure, since r²SCAN misplaces such a shell. At a charge of +4 a state with two unpaired electrons lay lowest in PBEsol, but had some of its charge in a band. So the one that was kept, with no unpaired electrons, may be an excited state, and that charge more stable than it seems. At a charge of +3 a state with three unpaired electrons lay lowest in PBEsol, but had some of its charge in a band. So the one that was kept, with one unpaired electron, may be an excited state, and that charge more stable than it seems.", "These further numbers aren't settled. A state at a charge of 0 isn't counted, since some of the charge is in a band. If it is counted, then by r²SCAN's own states, at +4, +3, +2, +1 and 0, (+1/0) lies 0.63 eV inside the conduction band. A carrier in a wide orbital is counted from its band edge there, and moves with it from r²SCAN to HSE06. The energy of so spread an electron depends on the cell. At its one k-point, the perfect crystal's lowest empty level lies 0.90 eV above the conduction-band bottom.", "These numbers aren't settled, and are only for information. With the Fermi level at the valence-band top, the formation energy came out at 1.74 eV or less at a charge of 0. A bound isn't a run's energy, but that of the next charge with a weakly bound carrier added.", "No formation energy is given at a charge of +4, where the spin that lay lowest in PBEsol had some of its charge in a band, so that the one that was kept may be an excited state.", "O₂ is taken as no richer than at 1000 K and 1 bar, and all else is at 0 K. With the Fermi level less than 1.28 eV above the valence-band top its energy is below zero, so it would form until it had pushed the Fermi level back.", "The size correction reaches 2.3 eV in the first supercell, so the energy at a charge of +3 is less sure. HSE06 often makes so wide a gap too narrow, by a few tenths of an eV or, in the widest, by over 2 eV, so levels may lie further from one edge or both than is given, and one just inside the true gap may be missed. The edges' error also passes into the formation energies of charged states, and of those with a shallow or localised carrier.", "The chemical potentials rest on energies at 0 K in r²SCAN, by our DFT code, of the elements, the host and any competing phases, each relaxed within its symmetry and searched for lower magnetic states in small cells. Those phases were picked from lists of known and predicted crystals by earlier calculations and learned potentials' estimates, so one may have been missed. Unmeasured cells that seem to be only the host with a little of the guest weren't counted."], "on HSE06": ["Our DFT code then relaxed the perfect cell and eight of the defect's structures in HSE06, on the same lattice. The perfect cell's atoms moved by up to 0.01 Å, which gained 0.00 eV, and the defect's structures were given the same moves beforehand. The valence-band top and the gap of 2.54 eV are HSE06's by our DFT code for the crystal's own cell, whose atoms were relaxed likewise, but on a k-mesh and with its symmetry kept. That hardly changed the gap.", "At each structure's end our DFT code searched for a lower electronic state, with the net spin free. The atoms were held in that search, so it can miss a state that is lower only once they have moved. For the states that count it found none more than 0.03 eV lower.", "At a charge of +3 the defect was also relaxed from the structure and spin that it has in DD-RSH-CAM, which gave no clearly lower state that it holds tightly.", "With r²SCAN, VASP also relaxed the states that are stable or nearly so in a larger supercell, of 140 atoms whose images lie 12.4 Å apart, and corrected them likewise. That changed their energies by −0.07 eV at +2 and 0.00 eV at +1. One more state was run in that cell, but at a charge of +3, a carrier that was held in the first cell didn't stay localised there by our test, which can be too strict, so its energy is less sure. HSE06 wasn't run in that cell, and its energies at those charges are given the same changes. Any other charge takes the change of the nearest one that was repeated.", "As the Fermi level rises through the gap, the defect's charge goes from +2 to +1, then 0. (+2/+1) lies 1.50 eV above the valence-band top and 1.05 eV below the conduction-band bottom. (+1/0) isn't settled: at a charge of 0, a further electron may well be held like the one before it, but this method can't show by how much. It isn't known whether the defect can turn negative.", "Counting from the valence-band top, the study from r²SCAN's energies, in the same gap, has (+2/+1) at 1.78 eV; (+1/0) not settled.", "At a charge of +2, with two unpaired electrons and 90% of the atoms' spin on one Cr, it has 4 O at 1.78 Å, where Zn had 4 O at 1.97 Å. At a charge of +1, with three unpaired electrons and 90% of the atoms' spin on one Cr, it has 4 O at 1.87 to 1.93 Å, where Zn had 4 O at 1.97 Å.", "In HSE06 some of the charge is in a band at a charge of 0, so that state is left out.", "The defect's own relaxation in HSE06 gained 0.17 eV at +4, 0.11 eV at +3, 0.02 eV at +2 and 0.02 eV at +1.", "At a charge of +1 the defect can capture a hole from the valence-band top, which frees 1.50 eV. The atoms then move, by 2.0 amu^½ Å in mass-weighted distance, and give 1.18 eV to phonons, so the emission peaks at 0.31 eV. Of that relaxation, 0.29 eV is the correction for the cell's size, mostly for the ions' polarisation beyond it. The motion and its forces are only those within the cell. By the forces that set off that motion, the phonons' mean energy is 68 meV, and so the Huang–Rhys factor is 17. That makes the band 0.67 eV wide at half its height in the cold, and 0.72 eV at 300 K. The two states' parabolas cross 0.02 eV up, which is the classical barrier to capture without light. Any error in HSE06's gap passes into these energies. Stiff modes rule the phonons' mean energy, so the Huang–Rhys factor is a lower bound. This isn't the light of a transition within Cr's own d or f shells, which wasn't calculated. By these energies so much of what the capture frees goes to phonons that it would hardly give light, so its peak and width are only for information. This hybrid's light, as it's calculated here, wasn't checked against measurement.", "At a charge of +2 and 0 at least one starting structure didn't settle, or moved atoms too far out for this cell, and is left out. Where Cr has a partly filled d or f shell, its levels are less sure, since its starting structures and spins come from semilocal functionals, and a hybrid too can misplace such a shell.", "These further numbers aren't settled. A state at a charge of 0 isn't counted, since some of the charge is in a band. If it is counted, then by HSE06's own states, at +4, +3, +2, +1 and 0, (+1/0) lies 0.51 eV inside the conduction band. The energy of so spread an electron depends on the cell. At its one k-point, the perfect crystal's lowest empty level lies 0.87 eV above the conduction-band bottom, and the electron gains up to 0.15 eV by exchange with itself.", "HSE06 often makes so wide a gap too narrow, by a few tenths of an eV or, in the widest, by over 2 eV, so levels may lie further from one edge or both than is given, and one just inside the true gap may be missed."], "on DD-RSH-CAM": ["Our DFT code then relaxed the perfect cell and seven of the defect's structures in DD-RSH-CAM, on the same lattice. The perfect cell's atoms moved by up to 0.01 Å, which gained 0.01 eV, and the defect's structures were given the same moves beforehand. The valence-band top and the gap of 3.94 eV are DD-RSH-CAM's by our DFT code for the crystal's own cell, whose atoms were relaxed likewise, but on a k-mesh and with its symmetry kept. That hardly changed the gap. DD-RSH-CAM's share of exact exchange falls from 100% at short range to 23% at long range, which is the inverse of the crystal's electronic permittivity, and is half way between at 0.3 Å.", "At a charge of +3 the last holes include some on the host's atoms, up to 6.7 Å from the guest. Where we could compare them in other crystals, most such distant holes were hardly deeper, if at all, than one that is trapped in the perfect crystal. So that charge isn't counted. Whether a charge more positive than +2 is stable isn't known.", "At each structure's end our DFT code searched for a lower electronic state, with the net spin free. The atoms were held in that search, so it can miss a state that is lower only once they have moved. For the states that count it found none more than 0.03 eV lower.", "With r²SCAN, VASP also relaxed the states that are stable or nearly so in a larger supercell, of 140 atoms whose images lie 12.4 Å apart, and corrected them likewise. That changed their energies by −0.07 eV at +2 and 0.00 eV at +1. One more state was run in that cell, but at a charge of +3, a carrier that was held in the first cell didn't stay localised there by our test, which can be too strict, so its energy is less sure. DD-RSH-CAM wasn't run in that cell, and its energies at those charges are given the same changes. Any other charge takes the change of the nearest one that was repeated.", "As the Fermi level rises through the gap, the defect's charge seems to go from +3 to +2, then +1, then 0. (+3/+2) isn't settled, and came out 0.40 eV above the valence-band top and 3.54 eV below the conduction-band bottom. (+2/+1) lies 1.86 eV above the valence-band top and 2.08 eV below the conduction-band bottom. (+1/0) isn't settled: at a charge of 0, a further electron may well be held like the one before it, but this method can't show by how much. It isn't known whether the defect can turn negative.", "Counting from the valence-band top, the study from r²SCAN's energies, in HSE06's gap of 2.5 eV, has (+2/+1) at 1.78 eV; (+1/0) not settled. That puts (+2/+1) 0.76 eV below HSE06's conduction-band bottom.", "At a charge of +3, with three unpaired electrons and 90% of the atoms' spin on one Cr and one O, it has 4 O at 1.77 Å, where Zn had 4 O at 1.97 Å. At a charge of +2, with two unpaired electrons and 94% of the atoms' spin on one Cr, it has 4 O at 1.77 Å, where Zn had 4 O at 1.97 Å. At a charge of +1, with three unpaired electrons and 91% of the atoms' spin on one Cr, it has 4 O at 1.87 to 1.93 Å, where Zn had 4 O at 1.97 Å.", "In DD-RSH-CAM some of the charge is in a band at a charge of 0, so that state is left out.", "The defect's own relaxation in DD-RSH-CAM gained 0.70 eV at +4, 0.44 eV at +3, 0.06 eV at +2 and 0.03 eV at +1.", "At a charge of +2 the defect can capture an electron from the conduction-band bottom, which frees 2.08 eV. The atoms then move, by 2.0 amu^½ Å in mass-weighted distance, and give 1.49 eV to phonons, so the emission peaks at 0.59 eV. Of that relaxation, 0.24 eV is the correction for the cell's size, mostly for the ions' polarisation beyond it. The motion and its forces are only those within the cell. By the forces that set off that motion, the phonons' mean energy is 86 meV, and so the Huang–Rhys factor is 17. That makes the band 0.84 eV wide at half its height in the cold, and 0.87 eV at 300 K. The two states' parabolas cross 0.06 eV up, which is the classical barrier to capture without light. Any error in DD-RSH-CAM's gap passes into these energies. Stiff modes rule the phonons' mean energy, so the Huang–Rhys factor is a lower bound. This isn't the light of a transition within Cr's own d or f shells, which wasn't calculated. By these energies so much of what the capture frees goes to phonons that it would hardly give light, so its peak and width are only for information. This hybrid's light, as it's calculated here, wasn't checked against measurement.", "At a charge of +2 and 0 at least one starting structure didn't settle, or moved atoms too far out for this cell, and is left out. Where Cr has a partly filled d or f shell, its levels are less sure, since its starting structures and spins come from semilocal functionals, and a hybrid too can misplace such a shell.", "These further numbers aren't settled. A state at a charge of 0 isn't counted, since some of the charge is in a band. If it is counted, then by DD-RSH-CAM's own states, at +4, +3, +2, +1 and 0, (+1/0) lies 0.22 eV inside the conduction band. The energy of so spread an electron depends on the cell. At its one k-point, the perfect crystal's lowest empty level lies 0.88 eV above the conduction-band bottom, and the electron gains up to 0.43 eV by exchange with itself.", "In our tests on oxides of Zn, Cd or main-group metals, DD-RSH-CAM's gap was usually wider than the measured one, in nine of them by 0.7 eV on average. So this gap may be too wide, and levels may lie nearer one edge or both than is given.", "The search can miss holes that are trapped on separate anions, and the hybrid was given a further start for them only where its notes say so, on one choice of atoms. So a state with several holes may lie lower than any here, by some tenths of an eV or more, which would move or add levels on the valence band's side."]}, "run_times": ["HSE06 single point, with a search for lower states, in our DFT code (72 atoms): 217 s on 8 vCPUs (AMD EPYC).", "HSE06 relaxation, with a search for lower states, in our DFT code (72 atoms): 137 s on 8 vCPUs (AMD EPYC).", "HSE06 band edges of the host in our DFT code (4 atoms): 7 s on 16 vCPUs (AMD EPYC).", "HSE06 relaxation of the host's own cell in our DFT code (4 atoms): 24 s on 8 vCPUs (Intel Xeon).", "HSE06 band edges of the host in our DFT code (4 atoms): 31 s on 8 vCPUs (Intel Xeon).", "HSE06 relaxation, with a search for lower states, in our DFT code, 8 runs (72 atoms): 14 to 51 s each on one H200.", "DD-RSH-CAM single point, with a search for lower states, in our DFT code (72 atoms): 311 s on 8 vCPUs (AMD EPYC).", "DD-RSH-CAM relaxation, with a search for lower states, in our DFT code (72 atoms): 222 s on 8 vCPUs (AMD EPYC).", "DD-RSH-CAM band edges of the host in our DFT code (4 atoms): 9 s on 16 vCPUs (AMD EPYC).", "DD-RSH-CAM relaxation of the host's own cell in our DFT code (4 atoms): 46 s on 8 vCPUs (Intel Xeon).", "DD-RSH-CAM band edges of the host in our DFT code (4 atoms): 44 s on 8 vCPUs (Intel Xeon).", "DD-RSH-CAM relaxation, with a search for lower states, in our DFT code, 8 runs (72 atoms): 15 to 84 s each on one H200.", "HSE06 single point, with a search for lower states, in our DFT code (72 atoms): 18 s on one H200.", "DD-RSH-CAM single point, with a search for lower states, in our DFT code (72 atoms): 42 s on one H200.", "HSE06 single point of a reference in our DFT code, 2 runs (2 atoms): 28 to 29 s each on 8 vCPUs (AMD EPYC).", "r²SCAN single point, with a search for lower states, in our DFT code, 3 runs (72 atoms): 30 to 78 s each on 8 vCPUs (AMD EPYC).", "r²SCAN single point of a reference in our DFT code, 2 runs (2 atoms): 6 to 8 s each on 8 vCPUs (AMD EPYC)."]}